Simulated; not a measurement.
{"formula": "Ba2ScSnTe5", "space_group": "Cmc2_1", "property": "Bader charges", "method": {"name": "r²SCAN+rVV10, with Bader's analysis of the density", "program": "our DFT code", "known_error": "In our tests on over 100 crystals, our DFT code's and VASP's mean charges of an element differed by 0.01 e in the median, and by about 0.3 e at most, in perchlorates, where our DFT code's match a calculation with all the electrons."}, "notes": ["Sites are numbered by element in the order of the structure's list, and are given only where an element's atoms differ by 0.05 e or more.", "A Bader charge is not an oxidation state: in a salt it's usually smaller, and in an alloy it also counts how the atoms share the space.", "Our own script averages the atoms' charges, and gives any maximum of the density on a bond between two like atoms of a non-metal or metalloid to those atoms.", "Electrons between the atoms, as in an electride, count as an atom's unless the density has a maximum there.", "The values leave out spin–orbit coupling."], "structure": {"cell": {"a": 4.539, "b": 19.645, "c": 14.236}, "sites": [["Ba", "4a", 0, 0.1156, 0], ["Ba", "4a", 0, 0.1393, 0.3701], ["Sc", "4a", 0, 0.2092, 0.661], ["Sn", "4a", 0, 0.4568, 0.2417], ["Te", "4a", 0, 0.0543, 0.6155], ["Te", "4a", 0, 0.2875, 0.0292], ["Te", "4a", 0, 0.3153, 0.305], ["Te", "4a", 0, 0.3548, 0.683], ["Te", "4a", 0, 0.4892, 0.9281]], "relaxed_in": "r²SCAN+rVV10", "starting_structure": "a calculated one from the Alexandria database"}, "values": {"mean_charges_e": {"Ba": 1.4, "Sc": 1.71, "Sn": 0.67, "Te": -1.04}, "charges_of_unlike_sites_e": {"Te1": -0.67, "Te2": -1.23, "Te3": -1.12, "Te4": -1.26, "Te5": -0.9}, "mean_basin_volumes_Å3": {"Ba": 28.5, "Sc": 12.7, "Sn": 27.1, "Te": 44.1}}, "ground_state": {"method": "r²SCAN+rVV10", "program": "our DFT code", "energy_above_hull_meV_per_atom": 54, "magnetic_order": "none"}, "notes_on_the_results": {"notes": ["The remaining notes are on the crystal's structure and ground state.", "Spin–orbit coupling takes the ground state's density of states at the Fermi level from 0.29 to 0.20 per eV per atom."]}, "run_times": {"this_property": ["Our DFT code, r²SCAN+rVV10 single point with Bader charges (18 atoms, 180 k-points): 35 s on 16 vCPUs (AMD EPYC)."]}}